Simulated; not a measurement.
{"formula": "BaTa2O6", "space_group": "P-31m", "property": "electronic permittivity and Born charges", "method": {"name": "HSE06 perturbation theory, with the ions held, on the structure from r²SCAN", "program": "dft", "known_error": "In our tests of HSE06 on 19 crystals without moments, the electronic permittivity was typically 2% from the measured one, and at worst 35% too low."}, "notes": ["The indices and the reflectance, at normal incidence, hold well below the gap and above the vibrations, and the polarisability is by Clausius and Mossotti's relation. A single permittivity is a mean over directions, and the single index and the reflectance follow from the mean electronic permittivity. The principal indices are listed lowest first, and the birefringence is their spread.", "Tensors have x along a and y in the plane of a and b, and a Born tensor is that of the atom at its site's listed position, with a row for each direction of the field.", "The structure's stability wasn't tested in HSE06.", "The values leave out spin–orbit coupling.", "The remaining notes are on the crystal's structure and ground state.", "In a wide-gap oxide of Ti, V, Nb, Ta, Mo or W, the gap in r²SCAN is typically 0 to 15% below the measured edge of absorption, by our tests."], "values": {"electronic_permittivity": 3.52, "refractive_index": 1.88, "principal_refractive_indices": [1.729, 1.944, 1.944], "birefringence": 0.215, "reflectance_below_the_gap": 0.093, "electronic_polarisability_Å3_per_formula_unit": 15.3, "electronic_permittivity_tensor": [[3.78, 0, 0], [0, 3.78, 0], [0, 0, 2.99]], "born_charges_e": [{"site": "Ba", "mean": 2.9, "tensor": [[2.63, 0, 0], [0, 2.63, 0], [0, 0, 3.45]]}, {"site": "Ta", "mean": 5.68, "tensor": [[6.78, 0, 0], [0, 6.78, 0], [0, 0, 3.49]]}, {"site": "O", "mean": -2.38, "tensor": [[-1.57, 0, -0.73], [0, -3.82, 0], [-0.61, 0, -1.74]]}]}, "structure": {"cell": {"a": 5.351, "c": 5.679}, "sites": [["Ba", "1a", 0, 0, 0], ["Ta", "2d", "1/3", "2/3", 0.5], ["O", "6k", 0.3953, 0, 0.303]], "relaxed_in": "r²SCAN", "starting_structure": "a calculated one from the Alexandria database"}, "ground_state": {"method": "r²SCAN", "program": "dft", "energy_above_hull_meV_per_atom": 17, "magnetic_order": "none"}, "notes_on_the_results": {"notes": ["The remaining notes are on the crystal's structure and ground state.", "The crystal lies 17 meV per atom above another structure of this formula, one built by analogy with a form of BaNb₂O₆, in space group Pbam."]}, "run_times": {"this_property": ["HSE06 single point (9 atoms, 3×3×3 k-mesh): 8 s on 16 vCPUs (AMD EPYC).", "HSE06 DFPT permittivity and Born charges with their ground state (9 atoms, 3×3×3 k-mesh, 4×4×4 k-mesh for the field's response in a reduced basis, 6×6×6 k-mesh for the sum of the electric susceptibility, 3×3×3 k-mesh for the exact exchange in that response): 8.8 min on 16 vCPUs (AMD EPYC).", "Together these used 2.4 vCPU-hours."]}}